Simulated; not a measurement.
{"formula": "CaFeTi(PO4)3", "space_group": "R3c", "property": "relaxed structure and formation energy", "method": {"name": "r²SCAN+U (U = 2.5 eV on Fe and 1.4 eV on Ti)", "program": "dft", "known_error": "On oxides and halides with a U in our tests, it missed measured formation enthalpies by 0.03 eV per atom and volumes by 1% on average. Its competing phases and elements may have used any of our builds. Put on one zero, their energies agreed within 0.13 meV per atom in nine of ten, but about one magnetic run in fifty ended in another state."}, "notes": ["A learned potential took the relaxation's first steps, and DFT finished it. No distortion of lower symmetry was looked for, except any that an order of spins or orbitals brings, so the crystal may be unstable against one.", "The hull is built from a list of measured and predicted phases of these elements, in the same method. Most of those were relaxed by a learned potential and then loosely by DFT, which in a few left the potential's cell as it was.", "The energies of the metals with a U, and of O₂, F₂ and Cl₂, each have a shift that is fitted to measured formation enthalpies.", "A label such as O1 counts that element's sites, in the structure's order.", "The formation energy is relative to fcc Ca, Fe's fitted energy, Ti's fitted energy, black P (measured enthalpies usually start from red P or else from white P, which lies higher) and O₂'s fitted energy.", "Our list of phases has no other structure of this formula, so none was compared.", "The relaxed crystal is itself among the listed phases, one from the Materials Project.", "In our tests on oxides, the gap in r²SCAN with a U missed measured ones by 0.5 eV on average, and was about as often too wide as too narrow.", "r²SCAN+U can choose the wrong magnetic order, or give one to a crystal that really has none."], "structure": {"cell": {"a": 8.578, "c": 21.729}, "sites": [["Ca", "6a", 0, 0, 0], ["Fe", "6a", 0, 0, 0.145], ["Ti", "6a", 0, 0, 0.3508], ["P", "18b", 0.043, 0.375, 0.4137], ["O", "18b", 0.0099, 0.1995, 0.6891], ["O", "18b", 0.0288, 0.1879, 0.4143], ["O", "18b", 0.1524, 0.4721, 0.4722], ["O", "18b", 0.1631, 0.4791, 0.7487]], "relaxed_in": "r²SCAN+U (U = 2.5 eV on Fe and 1.4 eV on Ti)", "before_relaxation": {"source": "a calculated one from the Materials Project", "space_group": "R3c", "cell": {"a": 8.664, "c": 21.941}, "sites": [["Ca", "6a", 0, 0, 0], ["Fe", "6a", 0, 0, 0.1456], ["Ti", "6a", 0, 0, 0.3503], ["P", "18b", 0.0425, 0.3757, 0.4137], ["O", "18b", 0.0114, 0.1989, 0.6896], ["O", "18b", 0.0256, 0.1879, 0.4139], ["O", "18b", 0.1535, 0.4729, 0.472], ["O", "18b", 0.1659, 0.4779, 0.7489]]}}, "values": {"formation_energy_eV_per_atom": -2.739, "energy_above_hull_meV_per_atom": 0, "band_gap_eV": 2.86, "gap_is_direct": true, "least_direct_gap_eV": 2.86, "density_g_per_cm3": 3.08, "volume_Å3_per_atom": 12.82, "magnetic_order": "antiferromagnetic", "kind_of_order_is_decided_in_this_method": true, "net_moment_μB_per_formula_unit": 0.0, "dimensions_of_bonding": 3, "is_polar": true, "nearest_neighbours_Å": {"P–O": 1.51, "Ti–O": 1.89, "Fe–O": 1.93, "Ca–O": 2.36}, "neighbours": {"Ca": "6 O (3 at 2.36 and 3 at 2.39 Å)", "Fe": "6 O (3 at 1.93 and 3 at 2.06 Å) [FeO₆ octahedron, angles 81 to 97°]", "Ti": "6 O (3 at 1.89 and 3 at 2.04 Å) [TiO₆ octahedron, angles 79 to 95°]", "P": "4 O (1 at 1.51, 1 at 1.53 and 2 at 1.55 Å)", "O1": "1 P at 1.51 Å and 1 Fe at 1.93 Å (P–O–Fe 153°)", "O2": "1 P at 1.55 Å, 1 Ti at 2.04 Å (P–O–Ti 137°) and 1 Ca at 2.39 Å", "O3": "1 P at 1.55 Å and 1 Ti at 1.89 Å (P–O–Ti 155°)", "O4": "1 P at 1.53 Å, 1 Fe at 2.06 Å (P–O–Fe 140°) and 1 Ca at 2.36 Å"}, "shortest_distances_of_other_pairs_Å": {"Ca–Fe": 3.15, "Ca–Ti": 3.24}, "lowest_mixture_of_other_formulas": [{"formula": "CaTi4(PO4)6", "space_group": "R-3", "share_of_atoms": 0.486, "formation_energy_eV_per_atom": -2.91, "structure_is_from": "the Materials Project"}, {"formula": "CaFe3O(PO4)3", "space_group": "P2_1/m", "share_of_atoms": 0.333, "formation_energy_eV_per_atom": -2.398, "structure_is_from": "the Materials Project"}, {"formula": "Ca2P2O7", "space_group": "P4_1", "share_of_atoms": 0.122, "formation_energy_eV_per_atom": -3.098}, {"formula": "CaFe2(P2O7)2", "space_group": "P-1", "share_of_atoms": 0.058, "formation_energy_eV_per_atom": -2.476, "structure_is_by_analogy": true}], "energy_above_that_mixture_meV_per_atom": -2}, "notes_on_the_results": {"notes": ["Through its 6 O, Ca shares faces with 1 Fe and 1 Ti, and corners with 6 P. Through its 6 O, Fe shares a face with 1 Ca, and corners with 6 P. Through its 6 O, Ti shares a face with 1 Ca, and corners with 6 P. Through its 4 O, P shares corners with 2 Ca, 2 Fe and 2 Ti.", "Occupations of the d shells' natural orbitals, out of 1 for each spin, with U = 2.5 eV on Fe and 1.4 eV on Ti: Fe, majority 1.00, 0.99 × 4 and minority 0.21 × 2, 0.10 × 2, 0.07; Ti, 0.27 × 2, 0.17 × 2, 0.14 in both spins.", "The band gap is direct, at Γ."]}, "run_times": {"relaxation_and_ground_state": ["The learned potential PET-OMat, first guess at the structure, which DFT may not use (36 atoms): 11 s on 4 vCPUs (AMD EPYC).", "r²SCAN+U single point, 3 runs (36 atoms, 3×3×3 k-mesh, spin-polarised): from 38 s (light settings) to 54 s on 4 vCPUs (AMD EPYC), summing to 2.4 min.", "r²SCAN+U single point, 7 runs (spin-polarised): from 16 s (36 atoms, 3×3×3 k-mesh, light settings) to 48 s (72 atoms, 16 k-points, light settings) on 16 vCPUs (AMD EPYC), summing to 4.1 min.", "r²SCAN+U relaxation (36 atoms, 3×3×3 k-mesh, spin-polarised, 6 steps): 27 s on 16 vCPUs (AMD EPYC).", "r²SCAN+U single point (36 atoms, 3×3×3 k-mesh, light settings): 56 s on 4 vCPUs (AMD EPYC).", "r²SCAN+U single point with band energies, 2 runs (36 atoms, 108 k-points, spin-polarised): 49 s (bands at 3 k-points) and 77 s (bands at 43 k-points) on 16 vCPUs (AMD EPYC).", "Together these used 2.0 vCPU-hours."]}}